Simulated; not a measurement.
{"formula": "Ti12In3Bi", "space_group": "Pmmm", "property": "a calculation that gave no result", "of": {"calculation": "a calculation of field gradients", "settings": {"element": "Bi", "spin_orbit": false}}, "method": {"name": "a calculation of field gradients, for the crystal as relaxed in r²SCAN", "program": "dft"}, "notes": ["The remaining notes are on the crystal's structure and ground state.", "r²SCAN can give a metal moments that are too large, or that the real one lacks, and can choose the wrong order."], "caution": "The crystal's structure or ground state is in some doubt; see the notes after the results.", "structure": {"cell": {"a": 5.296, "b": 5.293, "c": 10.597}, "sites": [["Ti", "2i", 0.2506, 0, 0], ["Ti", "2j", 0.245, 0, 0.5], ["Ti", "2r", 0, 0.5, 0.1252], ["Ti", "2r", 0, 0.5, 0.3729], ["Ti", "4v", 0.5, 0.2483, 0.2461], ["In", "1f", 0.5, 0.5, 0], ["In", "2q", 0, 0, 0.2504], ["Bi", "1h", 0.5, 0.5, 0.5]], "relaxed_in": "r²SCAN", "starting_structure": "a calculated one from the Alexandria database"}, "ground_state": {"method": "r²SCAN", "program": "dft", "energy_above_hull_meV_per_atom": 8, "magnetic_order": "ferromagnetic", "kind_of_order_is_decided_in_this_method": false}, "notes_on_the_results": {"notes": ["The electrons settled in another state when they were calculated again.", "The remaining notes are on the crystal's structure and ground state.", "The magnetic order is undecided, since the lowest states are too close to rank with confidence."]}, "run_times": {"this_calculation": ["r²SCAN single point with electric field gradients, 5 runs (16 atoms, spin-polarised, 800 eV cutoff): from 2.5 min (294 k-points) to 9.5 min (648 k-points) on 16 vCPUs (AMD EPYC), summing to 26 min."]}}